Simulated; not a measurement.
{"formula": "MgTiO3", "space_group": "R-3", "property": "the gap in a hybrid made for molecules, with unscreened exchange at long range", "method": {"name": "a long-range corrected hybrid, starting from the crystal as relaxed in r²SCAN", "program": "dft", "settings": {"hybrid": "LC-wPBE"}, "run_in": "LC-ωPBE", "as_run": ["The DFT code calculated the crystal as relaxed in r²SCAN, with no atom moved, in LC-ωPBE, which has no exact exchange at short range and 100% at long range, on PBE."], "in_general": "CAM-B3LYP (Yanai et al., 2004) and LC-ωPBE (Vydrov and Scuseria, 2006) lack a crystal's screening. Spin–orbit coupling and zero-point motion are left out. Allowing for those, in our tests CAM-B3LYP's gaps were 1 to 3 eV too wide in semiconductors and main-group oxides, and LC-ωPBE's 4 to 5, reaching 5 and 7 with partly filled d shells. CAM-B3LYP was within about 1 eV in alkali halides and alkaline-earth fluorides. The DFT code gives the levels and the moments. Our own scripts find the band edges, taking levels between the k-mesh's points from a like hybrid of shorter range."}, "notes": ["The DFT code calculated the crystal as relaxed in r²SCAN, with no atom moved, in LC-ωPBE, which has no exact exchange at short range and 100% at long range, on PBE."], "structure": {"cell": {"a": 5.054, "c": 13.879}, "sites": [["Mg", "6c", 0, 0, 0.1454], ["Ti", "6c", 0, 0, 0.356], ["O", "18f", 0.0177, 0.3717, 0.92]], "relaxed_in": "r²SCAN", "starting_structure": "a measured one from the Crystallography Open Database"}, "values": {"band_gap_by_LC-ωPBE_in_eV": 10.81}, "notes_on_the_results": {"notes": ["Band gap (LC-ωPBE): 10.81 eV, indirect, from Γ to a point near k = (0.17, 0.33, 0.46). The least direct gap is 10.88 eV, at a point near k = (0.02, 0.43, 0.33). r²SCAN's own gap is 4.06 eV, from a point near k = (0.43, −0.41, 0.33) to a point near k = (0.17, 0.33, 0.46), and its least direct gap is 4.07 eV. Here k is in the reciprocal axes of the conventional cell."]}, "run_times": {"this_calculation": ["LC-ωPBE single point (10 atoms, 4×4×4 k-mesh): 9 s on 16 vCPUs (Intel Xeon).", "The DFT code, double-range-separated hybrid single point with band energies (10 atoms, 4×4×4 k-mesh, bands at 4 k-points): 80 s on 16 vCPUs (Intel Xeon).", "Together these used 24 vCPU-minutes."]}}